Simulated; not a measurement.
{"formula": "LiCe2In3", "space_group": "P6_3/mmc", "property": "electric field gradients and quadrupole couplings", "method": {"name": "r²SCAN", "program": "dft", "known_error": "In our tests on 74 crystals, none a known magnet or with a U, 83 quadrupole couplings lay typically 10% from the measured ones, but small ones can be far off, and in four salts with nearly degenerate d orbitals Fe's Mössbauer splittings were mostly 1.6 to 3 times too large."}, "notes": ["The gradients are for atoms at rest. Vzz is the tensor's principal value of largest size. A coupling is the size of eQVzz/h, for the isotope's tabulated quadrupole moment Q (Stone, IAEA, INDC(NDS)-0833, 2021).", "Spin–orbit coupling is left out, which can move the gradients at and beside Ce and In. In our tests it moved some heavy elements' by next to nothing, and Bi's in Bi₂Se₃ by over half.", "The gradients are those of the magnetic state, whose order, uneven filling of the orbitals or slight distortion can give a site a gradient or an asymmetry that the structure's symmetry forbids. Where it makes a site's atoms differ, the largest is given. An NQR line leaves out the hyperfine field of that order, which would split it.", "The remaining notes are on the crystal's structure and ground state.", "r²SCAN leaves the 4f electron of trivalent Ce at the Fermi level, which can make an insulator a metal. A partly filled 4f shell has several states in r²SCAN, and a calculation can end in one that is up to 0.1 eV per atom above the lowest.", "r²SCAN can give a metal moments that are too large, or that the real one lacks, and can choose the wrong order."], "caution": "Some of these results are doubtful; see the notes after them.", "structure": {"cell": {"a": 6.19, "c": 9.163}, "sites": [["Li", "2a", 0, 0, 0], ["Ce", "4f", "1/3", "2/3", 0.0827], ["In", "6h", 0.8306, 0.6612, 0.25]], "relaxed_in": "r²SCAN", "starting_structure": "a calculated one from the Open Quantum Materials Database"}, "values": {"sites": {"Li": {"Vzz_1e21_V_per_m2": 0.07, "asymmetry": 0.02, "isotope": "7Li", "quadrupole_coupling_size_MHz": 0.063, "highest_NQR_line_MHz": 0.031}, "Ce": {"Vzz_1e21_V_per_m2": null}, "In": {"Vzz_1e21_V_per_m2": 12.2, "asymmetry": 0.5, "Vzz_axis": "at right angles to c", "isotope": "115In", "quadrupole_coupling_size_MHz": 227, "highest_NQR_line_MHz": 37.1}}}, "ground_state": {"method": "r²SCAN", "program": "dft", "energy_above_hull_meV_per_atom": 0, "magnetic_order": "antiferromagnetic", "kind_of_order_is_decided_in_this_method": false}, "notes_on_the_results": {"notes": ["In 10²¹ V/m², Vzz comes out as +14.3 (asymmetry 0.12) at Ce. That isn't given as a value, since the f shell may be partly filled, and this calculation can't be relied on for which of its orbitals are filled.", "By Löwdin's projections, In's p orbital along the axis of Vzz holds 0.63 electrons, and the two across it 0.84 each on average. These counts move charge from anions to cations, so they compare only between sites with like neighbours, and to about 0.03 electron. In our tests such counts followed large changes of a gradient, but not always those of about 10%.", "At Li, a coarser mesh of k-points may change the gradient by up to a quarter, or by 0.04 × 10²¹ V/m² where it is small.", "The remaining notes are on the crystal's structure and ground state.", "The magnetic order is undecided, since the lowest states are too close to rank with confidence.", "Against the structure on which the magnetic orders were first compared, the lowest one's relaxation strains the crystal by up to 2.5% and shifts atoms by up to 0.09 Å."]}, "run_times": {"this_property": ["r²SCAN single point with electric field gradients, 2 runs (24 atoms, spin-polarised): 2.8 min (144 k-points) and 6.6 min (320 k-points) on 16 vCPUs (Intel Xeon).", "r²SCAN single point (24 atoms, 192 k-points, spin-polarised): 2.2 min on 16 vCPUs (AMD EPYC).", "Together these used 3.1 vCPU-hours."]}}